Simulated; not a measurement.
{"formula": "RbFeMo2O8", "space_group": "P-3m1", "property": "the electronic and static permittivities, Born charges and optical vibrations at Γ", "method": {"name": "the dielectric response, starting from the crystal as relaxed in r²SCANh", "program": "our DFT code", "run_in": "r²SCAN, with HSE06's ε∞", "as_run": ["A magnet's response isn't set up here in r²SCANh, so the crystal was relaxed again in r²SCAN. Its cell is then 0.5% larger, and its gap on the k-mesh is 2.13 eV."], "in_general": "Perturbation theory gives the electronic permittivity and, except in most magnets, the Born charges. Where it can't take the ground state's functional, another stands in. Harmonic vibrations give the ions' part. Against measurements, r²SCAN's electronic permittivity was typically 5% off (HSE06's 2%), at worst 31% high or 66% low, and the top frequency 3%. Across 120 crystals, r²SCAN's static permittivity was typically 4% off below 20, and 21% above. Our DFT code gives the electrons' response and force constants. A repeat uses VASP. Our own scripts take slopes where runs give only forces or Berry phases, impose symmetry and sum rules, find the modes, and apply Gonze and Lee's formulas.", "caveats": ["Our DFT code calculated the vibrations at Γ and the Born charges in r²SCAN, from the forces and the Berry phases with atoms moved, for the relaxed crystal, in its magnetic order and averaged over that order's domains. Perturbation theory here doesn't take that functional with spin, so the electronic permittivity is HSE06's, on the same structure. In our tests HSE06's electronic permittivity was 5% below the measured one in MnO, and 7 to 25% below PBEsol+U's in four oxides."]}, "notes": ["A magnet's response isn't set up here in r²SCANh, so the crystal was relaxed again in r²SCAN. Its cell is then 0.5% larger, and its gap on the k-mesh is 2.13 eV.", "Our DFT code calculated the vibrations at Γ and the Born charges in r²SCAN, from the forces and the Berry phases with atoms moved, for the relaxed crystal, in its magnetic order and averaged over that order's domains. Perturbation theory here doesn't take that functional with spin, so the electronic permittivity is HSE06's, on the same structure. In our tests HSE06's electronic permittivity was 5% below the measured one in MnO, and 7 to 25% below PBEsol+U's in four oxides."], "caution": "Some of these results are doubtful; see the notes after them.", "values": {"electronic_permittivity": "3.24 (in HSE06, on the structure from r²SCAN)", "static_permittivity": 9.2, "refractive_index": "1.8 (in HSE06, on the structure from r²SCAN)", "birefringence": "0.106 (in HSE06, on the structure from r²SCAN)", "lowest_optical_vibration_at_Γ_in_cm⁻¹": "-31 (in r²SCAN)", "highest_vibration_at_Γ_without_the_longitudinal_shift_in_cm⁻¹": "974 (in r²SCAN)", "highest_vibration_at_Γ_with_the_longitudinal_shift_in_cm⁻¹": 974}, "structure": {"cell": {"a": 5.685, "c": 7.461}, "sites": [["Rb", "1a", 0, 0, 0], ["Fe", "1b", 0, 0, 0.5], ["Mo", "2d", "1/3", "2/3", 0.2684], ["O", "2d", "1/3", "2/3", 0.0388], ["O", "6i", 0.1623, 0.8377, 0.3422]], "relaxed_in": "r²SCANh", "starting_structure": "a calculated one from the Materials Project"}, "notes_on_the_results": {"notes": ["Electronic permittivity ε∞, with the ions held: 3.37 in the plane of a and b and 2.99 along c, with a mean of 3.24. Well below the gap and above the vibrations, the mean gives a refractive index of 1.800, and the birefringence is 0.106, with the lower index for a field along c.", "Born charges in e, as means over directions: Rb +1.28, Fe +5.41 (principal values +4.18, +6.02 and +6.02), Mo +4.40 (principal values +3.74, +4.72 and +4.72), O1 −1.33 (principal values −2.71, −0.64 and −0.64), O2 −2.14 (principal values −4.78, −0.82 and −0.81).", "Static permittivity, with the ions free and the cell held: 10.9 in the plane of a and b and 5.70 along c, with a mean of 9.19. Of the 5.95 that the ions add to the mean, 3.21 comes from the vibration at 224 cm⁻¹ (kinetic energy 76% Fe and 21% O) and 1.01 from that at 787 cm⁻¹ (79% O and 20% Mo). No mean frequency of the polar vibrations is given, since the lowest vibration came out imaginary.", "Optical vibrations at Γ, without the longitudinal shift, run from 31i to 974 cm⁻¹, and number 33. The lowest one's kinetic energy is 100% O, and the highest one's 100% O. With the field that a long polar wave brings, the polar vibrations reach 970 cm⁻¹ at most, so the highest frequency is still the 974 of one that isn't polar.", "The lowest frequency is too near zero to tell whether the crystal would distort, since for such a vibration a real one under 32 cm⁻¹ can't be told from an imaginary one.", "By site, the lowest vibration's kinetic energy is 100% O2.", "For comparison, the crystal was relaxed again and calculated wholly in PBEsol, with a U of 3.5 eV on Fe and 4.38 eV on Mo. Its volume there is 0.3% larger. That gives a mean electronic permittivity of 3.73 and a static one of 9.64, with the lowest vibration at 17 cm⁻¹."], "on_the_method": {"caveats": ["No mean frequency of the polar vibrations is given, since the lowest vibration came out imaginary.", "The lowest frequency is too near zero to tell whether the crystal would distort, since for such a vibration a real one under 32 cm⁻¹ can't be told from an imaginary one."]}}, "run_times": {"this_calculation": ["Our DFT code, r²SCAN single point (24 atoms, 24 k-points, spin-polarised): 13 s on 4 vCPUs (AMD EPYC).", "Our DFT code, r²SCAN single point (24 atoms, 108 k-points, spin-polarised): 21 s on 16 vCPUs (Intel Xeon).", "Our DFT code, r²SCAN relaxation (24 atoms, 24 k-points, spin-polarised, 5 steps): 10 s on 16 vCPUs (Intel Xeon).", "Our DFT code, r²SCAN single point with band energies, 3 runs (24 atoms, 108 k-points, spin-polarised): from 16 s (bands at 15 k-points) to 23 s (bands at 52 k-points) on 16 vCPUs, summing to 57 s.", "Our DFT code, r²SCAN finite-difference Γ-point phonons with their ground state (24 atoms, 45 k-points, spin-polarised): 37 min on 16 vCPUs (Intel Xeon).", "Our DFT code, r²SCAN single point with Berry-phase polarisation, 23 runs (24 atoms, 5×5×5 k-mesh, spin-polarised): 1.8 to 7.6 min each on 16 vCPUs, summing to 93 min.", "Our DFT code, HSE06 single point (24 atoms, 12 k-points, spin-polarised): 24 s on 16 vCPUs (AMD EPYC).", "Our DFT code, HSE06 DFPT permittivity and Born charges with their ground state (24 atoms, 12 k-points, spin-polarised): 9.1 min on 32 vCPUs (AMD EPYC).", "Our DFT code, PBEsol+U single point (24 atoms, 24 k-points, spin-polarised): 11 s on 4 vCPUs (AMD EPYC).", "Our DFT code, PBEsol+U single point (24 atoms, 108 k-points, spin-polarised): 23 s on 16 vCPUs (Intel Xeon).", "Our DFT code, PBEsol+U relaxation (24 atoms, 24 k-points, spin-polarised, 5 steps): 6 s on 16 vCPUs (AMD EPYC).", "Our DFT code, PBEsol+U single point with band energies, 2 runs (24 atoms, 108 k-points, spin-polarised): 21 s (bands at 41 k-points) and 54 s (bands at 75 k-points) on 16 vCPUs.", "Our DFT code, PBEsol+U DFPT Γ-point phonons, permittivity and Born charges with their ground state (24 atoms, 45 k-points, 96-point k-mesh for the field's response in a reduced basis, spin-polarised): 23 min on 16 vCPUs (AMD EPYC).", "Together these used 46 vCPU-hours."]}}